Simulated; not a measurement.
{"formula": "SrMg2N2", "space_group": "P-3m1", "property": "vacancy", "of": {"defect": "Mg vacancy", "charge": 0}, "method": {"name": "r²SCAN supercell, relaxed in a fixed cell", "program": "dft", "known_error": "In 25 pure metals the vacancy's energy was 0.3 eV from the measured one on average and up to 1.1 eV off, and five vacancies other than O's in compounds with a gap were 0.2 to 1.1 eV too low; no alloy or metallic compound was checked, and of magnetic compounds only two oxides, whose O vacancies were 0.3 and 0.9 eV too high."}, "notes": ["It is in a supercell of 90 atoms that repeats every 10.8 Å.", "In the compound the chemical potential of Mg is at most its element's, and wherever it is lower, the vacancy costs less by as much.", "Only the neutral defect was calculated, though in a crystal with a gap a charged one may cost less.", "The remaining notes are on the crystal's structure and ground state.", "The gap in r²SCAN is typically 20 to 30% too narrow, by our tests."], "caution": "Some of these results are doubtful; see the notes after them.", "values": {"formation_energy_with_its_atom_put_in_its_element_eV": 4.16, "the_same_with_no_atom_moved_eV": 5.53, "element_as": "hcp Mg (space group P6_3/mmc)", "change_of_net_moment_muB": 2.0}, "structure": {"cell": {"a": 3.612, "c": 6.346}, "sites": [["Sr", "1a", 0, 0, 0], ["Mg", "2d", "1/3", "2/3", 0.3694], ["N", "2d", "1/3", "2/3", 0.7195]], "relaxed_in": "r²SCAN", "starting_structure": "a calculated one from the Materials Project"}, "ground_state": {"method": "r²SCAN", "program": "dft", "energy_above_hull_meV_per_atom": 0, "magnetic_order": "none"}, "notes_on_the_results": {"notes": ["Relaxing moves the nearest atoms: 4 N by 0.22 Å outwards.", "The crystal's gap in r²SCAN is 2.42 eV, and the vacancy leaves 2.0 empty states about 0.2 eV above the valence band.", "Many real oxides, nitrides and halides trap a hole on one or two anions beside a cation's vacancy, and a functional without exact exchange tends to spread it. So such a vacancy's empty levels may lie much deeper in the gap, and nothing here shows that it is a shallow acceptor.", "A learned potential (PET-OMat) gave DFT its first guess, and found no other low minimum by pushing the atoms around this vacancy. Two further starting structures for DFT had a new bond between two of the vacancy's anions. Those gave no clearly lower form."]}, "run_times": {"this_property": ["The learned potential PET-OMat, relaxations of a supercell with a vacancy (89 atoms, 1 defect position): 33 s on 16 vCPUs (AMD EPYC).", "r²SCAN relaxation in a fixed cell, 7 runs (9 k-points): from 26 s (90 atoms, 5 steps) to 1.8 min (89 atoms, spin-polarised, 7 steps) on 16 vCPUs (AMD EPYC), summing to 7.7 min.", "r²SCAN single point, 14 runs (89 atoms, spin-polarised): from 33 s to 2.1 min (both of those: 9 k-points) on 16 vCPUs, summing to 14 min.", "r²SCAN single point, 2 runs (5 atoms): 6 s (162 k-points) and 7 s (324 k-points) on 4 vCPUs (Intel Xeon 6975P-C).", "Together these used 6.0 vCPU-hours.", "Its runs, timed or not, include those on the perfect crystal, but not any shared ones behind its element's energy."]}}